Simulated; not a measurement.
{"formula": "Mg3Hg2Se5", "space_group": "I-4m2", "property": "piezoelectric response", "method": {"name": "r²SCAN+rVV10, from the Berry phases and stresses of strained cells, the Born charges and the vibrations at Γ, at 0 K, with the response to a field in r²SCAN", "program": "dft", "known_error": "In our tests of r²SCAN on three crystals like wurtzite, d₃₃ was 2 to 20% from the measured one, and a soft crystal's coefficients, or those whose electrons' and atoms' parts largely cancel, can be much further off."}, "notes": ["The coefficients are the independent ones of one domain, in Voigt's notation, with x along a and y in the plane of a and b. e is for a held strain, and d for a free crystal.", "The values leave out spin–orbit coupling.", "The remaining notes are on the crystal's structure and ground state.", "Without spin–orbit coupling, a narrow gap in r²SCAN+rVV10 of a compound of Sb, Te, Hg or Tl can be too wide as well as too narrow."], "caution": "Some of these results are doubtful; see the notes after them.", "values": {"largest_longitudinal_e_C_per_m2": 0.36, "largest_longitudinal_d_pC_per_N": 8.0, "largest_shear_d_pC_per_N": 14.2, "size_of_hydrostatic_d_pC_per_N": 0.0, "largest_longitudinal_g_mV_m_per_N": 75.6, "largest_thickness_coupling_k2_percent": 1.5, "largest_shear_thickness_coupling_k2_percent": 4.2, "largest_clamped_film_e31f_C_per_m2": 0.34, "largest_harvesting_figure_GPa": 1.1, "e_C_per_m2": {"e15": -0.32, "e31": -0.3}, "d_pC_per_N": {"d15": -14.2, "d31": -6.7}, "elastic_constants_GPa": {"C11": 77.3, "C12": 32.7, "C13": 46.2, "C33": 60.4, "C44": 22.3, "C66": 8.9}}, "structure": {"cell": {"a": 4.263, "c": 29.93}, "sites": [["Mg", "2a", 0, 0, 0], ["Mg", "4e", 0, 0, 0.4035], ["Hg", "4e", 0, 0, 0.1972], ["Se", "2c", 0, 0.5, 0.25], ["Se", "4f", 0, 0.5, 0.0483], ["Se", "4f", 0, 0.5, 0.6441]], "relaxed_in": "r²SCAN+rVV10", "starting_structure": "a calculated one, made by putting other elements into a structure from the Materials Project or the Crystallography Open Database and relaxing it with the learned potential PET-OMat"}, "ground_state": {"method": "r²SCAN+rVV10", "program": "dft", "energy_above_hull_meV_per_atom": 32, "magnetic_order": "none"}, "notes_on_the_results": {"notes": ["The longitudinal e is largest in size along (x, y, z) = (0.82, 0.00, 0.58), at −0.36 C/m². Of that, +0.72 comes from the electrons with the atoms held, and −1.08 from the atoms' shifts.", "A plate's most nearly longitudinal thickness vibration has a coupling k² of up to 1.5%, with the plate's normal along (x, y, z) = (0.79, 0.00, 0.61). Along it, the static permittivity with the cell held is 11.5, and the stiffness against stretching is 81 GPa. A shear thickness vibration's k² is up to 4.2%, with the normal along (x, y, z) = (0.48, 0.48, 0.73).", "In a film that its substrate holds in the plane, the transverse coefficient e₃₁,f, which is the charge on its faces for a stretch in the plane, is up to 0.34 C/m² in size, with the film's normal along (x, y, z) = (0.81, 0.00, 0.59). The harvesting figure e₃₁,f²/ε is up to 1.1 GPa, with the normal along (x, y, z) = (0.80, 0.00, 0.60), where the film's relative permittivity is 11.7.", "In size, the largest longitudinal d is 8.0 pC/N, along (x, y, z) = (0.82, 0.00, 0.58). The largest voltage coefficient g of a plate with electrodes on its faces, which is d over the free crystal's permittivity, both along its normal, is 75.6 mV m/N, along (x, y, z) = (0.79, 0.00, 0.62). The largest shear coefficient of any cut is 14.2 pC/N in size, with the field along a, and the shear in a plane that contains the field. The crystal isn't polar, so an equal pressure on all sides gives no polarisation.", "The lowest vibration at Γ, at 13 cm⁻¹, is too near zero to tell whether the crystal would distort."]}, "run_times": {"this_property": ["r²SCAN+rVV10 finite-difference Γ-point phonons with their ground state (10 atoms, 100 k-points): 3.9 min on 16 vCPUs (Intel Xeon).", "r²SCAN DFPT permittivity and Born charges with their ground state, 2 runs (10 atoms): 3.5 min (100 k-points, 480-point k-mesh for the field's response in a reduced basis) and 7.9 min (324 k-points, 1,296-point k-mesh for the field's response in a reduced basis) on 16 vCPUs (AMD EPYC).", "r²SCAN+rVV10 single point with Berry-phase polarisation, 5 runs (10 atoms, 11×11×11 k-mesh): 2.1 to 4.2 min each on 16 vCPUs, summing to 14 min.", "Together these used 7.7 vCPU-hours."]}}